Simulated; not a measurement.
{"formula": "Sr2RuO4", "space_group": "I4/mmm", "property": "relaxed structure and ground state", "method": {"name": "vdW-DF2", "program": "VASP 6.6.1", "in_general": "The crystal is relaxed with density functional theory in VASP, a plane-wave PAW code, using vdW-DF2, a nonlocal van der Waals functional, with spin. DFT starts from a learned potential's guess (PET-MAD or PET-OMat) where that lies near the starting structure, and from the starting structure too where the guess goes far. A few collinear magnetic orders are tried wherever a moment survives, and the relaxation keeps the starting symmetry unless such an order lowers it. All this is at 0 K, for perfectly ordered crystals, without zero-point energy, spin–orbit coupling or a Hubbard U. VASP gives the energies, forces and stresses, and our own optimiser moves the atoms and the cell, with the stress corrected for the finite cutoff.", "caveats": ["The ground state's runs didn't search the filling of the open d or f shell, so a state of lower energy, perhaps with a gap, may have been missed."]}, "structure": {"cell": {"a": 3.961, "c": 13.133}, "sites": [["Sr", "4e", 0, 0, 0.3518], ["Ru", "2a", 0, 0, 0], ["O", "4c", 0, 0.5, 0], ["O", "4e", 0, 0, 0.1634]], "relaxed_in": "vdW-DF2", "starting_structure": "a measured one from the Crystallography Open Database", "before_relaxation": {"space_group": "I4/mmm", "cell": {"a": 3.871, "c": 12.702}, "sites": [["Sr", "4e", 0, 0, 0.3538], ["Ru", "2a", 0, 0, 0], ["O", "4c", 0, 0.5, 0], ["O", "4e", 0, 0, 0.163]]}}, "values": {"volume_Å3_per_atom": 14.71, "density_g_per_cm3": 5.49, "formation_energy_eV_per_atom": -2.454, "band_gap_eV": 0.0, "magnetic_order": "antiferromagnetic", "net_spin_moment_μB_per_formula_unit": 0.0, "largest_atomic_spin_moment_μB": 0.75}, "measured": ["Measured at an unlisted temperature: a = 3.871 Å and c = 12.702 Å (Miwa et al., Journal of the European Ceramic Society, 2007; COD 1542588). The relaxed volume is 8.3% larger. In the measured cell, the relaxed fractional coordinates put every atom within 0.03 Å of its measured place."], "notes_on_the_results": {"notes": ["Relaxed Sr₂RuO₄: space group I4/mmm, 7 atoms in the primitive cell, 14.71 Å³ per atom, 5.49 g/cm³", "Neighbours: Sr has 9 O (1 at 2.47, 4 at 2.78 and 4 at 2.81 Å). Ru has 6 O (4 at 1.98 and 2 at 2.15 Å) [RuO₆ octahedron]. O1 has 2 Ru at 1.98 Å (180° apart) and 4 Sr at 2.78 Å. O2 has 1 Ru at 2.15 Å and 5 Sr (1 at 2.47 and 4 at 2.81 Å). The shortest Sr–Ru distance is 3.41 Å, Sr–Sr 3.87 Å and Ru–Ru 3.96 Å.", "Formation energy: −2.454 eV per atom, from fcc Sr (space group Fm-3m), hcp Ru (space group P6_3/mmc) and O₂ molecules.", "Magnetism: antiferromagnetic, with no net moment. Spins are opposed in half of the Ru–Ru pairs at 3.96 Å and in half at 5.60 Å. The pairs that O bridges at over 140° are Ru–O–Ru at 3.96 Å (180°), half opposed. The moments within atomic spheres, whose radii are about 0.4 of each atom's shortest bond and so grow with it, are Ru ±0.75; O1 ±0.18 and 0.00 μB.", "This is the lowest state found from 11 collinear starts. On the structure relaxed from parallel spins, rougher runs with fewer k-points give the states these energies in meV per Ru, by the share of Ru–Ru pairs that are opposed: none at 3.99 Å, none at 5.64 Å and half at 7.09 Å (1.1 μB on Ru), −9.3; this order (half at 3.99 Å, half at 5.64 Å and 3/4 at 7.09 Å), −3.0; none at 3.99 Å, none at 5.64 Å and all at 7.09 Å (1.0 μB on Ru), −2.9; parallel (1.0 μB on Ru), 0; all at 3.99 Å, none at 5.64 Å and half at 7.09 Å (0.5 μB on Ru), +51. With each relaxed and with the full k-points, this state lies 15.6 meV per Ru below parallel spins. The order that is lowest in the list ends 15.9 meV per Ru above this one. The list leaves out further states, from +10.6 up.", "Band gap (vdW-DF2): none, so it is a metal. The density of states at the Fermi level, averaged over about 0.1 eV, is 0.50 per eV per atom."]}, "run_times": {"this_calculation": ["VASP, vdW-DF2 single point, 19 runs: from 22 s (7 atoms, 147 k-points, light settings) to 10 min (14 atoms, 288 k-points, spin-polarised) on 16 vCPUs, summing to 36 min.", "VASP, vdW-DF2 single point, 6 runs (28 atoms, spin-polarised): from 4.1 min (50 k-points, light settings) to 14 min (128 k-points) on 32 vCPUs (AMD EPYC), summing to 59 min.", "The learned potential PET-OMat, finite-difference Hessian to precondition DFT's relaxation, 6 runs: from 8 s (7 atoms) to 11 s (14 atoms) on 4 vCPUs (AMD EPYC), summing to 61 s.", "VASP, vdW-DF2 relaxation, 5 runs: from 3.0 min (7 atoms, 243 k-points, 4 steps) to 22 min (14 atoms, 288 k-points, spin-polarised, 3 steps) on 16 vCPUs, summing to 56 min.", "VASP, vdW-DF2 relaxation (28 atoms, 72 k-points, spin-polarised, 5 steps): 29 min on 32 vCPUs (AMD EPYC).", "VASP, vdW-DF2 single point with band energies (28 atoms, 144 k-points, bands at 71 k-points, spin-polarised): 13 min on 32 vCPUs (AMD EPYC).", "Together these used 79 vCPU-hours."]}}